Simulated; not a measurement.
{"formula": "PbTi3O7", "space_group": "P2_1/m", "property": "band gap under pressure", "method": {"name": "r²SCAN, from cells of slightly less and more volume with the shape and atoms relaxed, at 0 K", "program": "dft", "known_error": "In our tests of r²SCAN on nine mostly stiff crystals without moments, the gap's dE/d ln V was on average 1.0 eV from the measured one and its dE/dP 7 meV per GPa, though a soft crystal's error per GPa can be many times that."}, "notes": ["The slopes leave out spin–orbit coupling, which can change them.", "The remaining notes are on the crystal's structure and ground state.", "The gap in r²SCAN is typically 20 to 30% too narrow, by our tests."], "caution": "Some of these results are doubtful; see the notes after them.", "structure": {"cell": {"a": 6.607, "b": 3.805, "c": 10.757, "beta": 98.2}, "sites": [["Pb", "2e", 0.0042, 0.25, 0.1503], ["Ti", "2e", 0.2538, 0.25, 0.6553], ["Ti", "2e", 0.5517, 0.25, 0.8986], ["Ti", "2e", 0.6942, 0.25, 0.5653], ["O", "2e", 0.2504, 0.25, 0.8237], ["O", "2e", 0.3556, 0.25, 0.4787], ["O", "2e", 0.4741, 0.25, 0.0732], ["O", "2e", 0.566, 0.25, 0.7143], ["O", "2e", 0.7443, 0.25, 0.383], ["O", "2e", 0.8324, 0.25, 0.9443], ["O", "2e", 0.9553, 0.25, 0.629]], "relaxed_in": "r²SCAN", "starting_structure": "a calculated one from the Materials Project"}, "values": {"gap_slope_with_pressure_meV_per_GPa": -7.4, "gap_slope_with_log_volume_eV": 1.09, "least_direct_gap_slope_with_log_volume_eV": null, "hydrostatic_bulk_modulus_GPa": 147}, "ground_state": {"method": "r²SCAN", "program": "dft", "energy_above_hull_meV_per_atom": 0, "band_gap_eV": 2.36, "band_gap_with_spin_orbit_eV": 2.37, "magnetic_order": "none"}, "notes_on_the_results": {"notes": ["With 2% less and more volume (steps of 0.02 in ln V), and the shape and atoms relaxed, the pressure changes by +3.07 and −2.82 GPa, which is a bulk modulus of 147 GPa. Each 1% of volume changes a by 0.40%, b by 0.16% and c by 0.44%, and the angles too.", "The r²SCAN gap changes by −19 meV when squeezed and by +25 meV when stretched, so dE/d ln V is 1.09 eV and dE/dP is −7.4 meV per GPa.", "The least direct gap changes by −2 meV when squeezed and by +14 meV when stretched. Those make no single slope. The squeezed side alone gives a dE/d ln V of 0.10 eV and the stretched side 0.68, and neither counts as a result."]}, "run_times": {"this_property": ["r²SCAN relaxation in a fixed cell, 7 runs (22 atoms, 150 k-points): from 52 s (4 steps) to 2.1 min (10 steps) on 16 vCPUs, summing to 8.6 min.", "r²SCAN single point with band energies, 3 runs (22 atoms, 36 k-points): from 7 s to 14 s (both of those: bands at 45 k-points) on 16 vCPUs (AMD EPYC), summing to 31 s.", "Together these used 2.4 vCPU-hours."]}}